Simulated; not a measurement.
{"formula": "NiPt3Si4", "space_group": "P2_1/m", "property": "electron–phonon coupling and superconductivity", "method": {"name": "Harmonic phonons and their coupling to the electrons by linear response in r²SCAN, without spin–orbit coupling, and then the isotropic Eliashberg equations, with an assumed μ* of 0.13, the conventional value (arXiv:cond-mat/9604124), which we take at the phonons' root mean square energy", "program": "dft", "known_error": "In our tests on 39 superconductors it gave 0.3 to 5.5 times the measured transition temperature, and typically 1.3 times, on 20 its λ was typically 1.5 times the value inferred from experiment, and a few metals that hardly superconduct, or don't, got transitions of up to 12 K."}, "notes": ["The mesh of phonons stands for a supercell 12 Å wide. The electrons' smearing of 0.4 eV, with which the phonons were calculated, can hide a weak charge-density wave. For the sums over the Fermi surface, the phonons and their coupling were interpolated onto a much denser mesh.", "With an eighth of the points on the mesh for the Fermi surface, λ comes out within 1%, and the transition within 0.1 K. The full mesh's density of states is within 3% of the converged one. The phonons' own mesh wasn't refined. At q = (0, 0, 0.5), q = (0, 0.5, 0.5), q = (0.5, 0, −0.5) and q = (0.5, 0.5, −0.5) in the reciprocal axes of the cell that is given, where a distortion would double the primitive cell, the phonons are merely interpolated, so an instability there could be missed.", "Spin–orbit coupling is left out, which may matter with Pt.", "A transition temperature of zero means that none was found down to 0.1 K.", "Our own script gets the gap at 0 K, which is Δ and not 2Δ, from the isotropic transition by Mitrović's fit, the coherence length from that gap, and the penetration depth from λ and the plasma energy, as means over directions for a crystal without defects."], "caution": "Some of these results are doubtful; see the notes after them.", "values": {"electron_phonon_coupling_lambda": 0.36, "lambda_by_the_element_that_moves": {"Ni": 0.05, "Pt": 0.22, "Si": 0.09}, "three_lowest_branches_share_of_lambda_percent": 15, "most_strongly_coupled_share_of_the_zone_that_gives_half_of_lambda_percent": 43, "superconducting_temperature_K": 0.12, "superconducting_temperature_at_other_mu_star_K": {"0.10": 0.35, "0.16": 0}, "superconducting_temperature_anisotropic_K": 0.16, "superconducting_temperature_by_mcmillans_formula_K": 0.14, "superconducting_temperature_by_allen_and_dynes_formula_K": 0.14, "superconducting_gap_meV": 0.018, "london_penetration_depth_nm": 52, "coherence_length_nm": 5600, "sommerfeld_coefficient_with_phonon_enhancement_mJ_per_K2_per_mol_of_formula_units": 6.4, "states_of_both_spins_at_fermi_level_per_eV_per_atom": 0.25, "plasma_energy_eV": 4.4, "root_mean_square_fermi_speed_1e6_m_per_s": 0.66, "coupling_weighted_logarithmic_mean_phonon_energy_meV": 15, "coupling_weighted_root_mean_square_phonon_energy_meV": 22, "lambda_times_mean_square_phonon_energy_meV2": 170, "phonon_energy_below_which_half_of_lambda_lies_meV": 13, "highest_phonon_energy_meV": 55}, "structure": {"cell": {"a": 5.475, "b": 3.542, "c": 11.809, "beta": 90.08}, "sites": [["Ni", "2e", 0.002, 0.25, 0.3491], ["Pt", "2e", 0.5013, 0.25, 0.9006], ["Pt", "2e", 0.503, 0.25, 0.4035], ["Pt", "2e", 0.9995, 0.25, 0.841], ["Si", "2e", 0.306, 0.25, 0.7001], ["Si", "2e", 0.3152, 0.25, 0.217], ["Si", "2e", 0.82, 0.25, 0.0419], ["Si", "2e", 0.8422, 0.25, 0.5395]], "relaxed_in": "r²SCAN", "starting_structure": "an ordered model of a disordered alloy, made by putting other elements into a structure from the Materials Project or the Crystallography Open Database and relaxing it with the learned potential PET-OMat"}, "ground_state": {"method": "r²SCAN", "program": "dft", "energy_above_hull_meV_per_atom": 5, "magnetic_order": "none"}, "notes_on_the_results": {"notes": ["The anisotropic transition temperature is from equations that let the gap vary over the Fermi surface, and follow the density of states away from the Fermi level. At a quarter of that temperature, the middle 90% of the states at the Fermi level have gaps of 0.013 to 0.032 meV, a spread of 82% of their mean. With a transition under 1 K, that spread is unsure, and isn't among the values."]}, "run_times": {"this_property": ["r²SCAN single point (16 atoms, 48 k-points): 14 s on 4 vCPUs (Intel Xeon).", "r²SCAN single point (16 atoms, 360 k-points): 14 s on 16 vCPUs (AMD EPYC).", "r²SCAN relaxation (16 atoms, 160 k-points, 4 steps): 14 s on 16 vCPUs (AMD EPYC).", "r²SCAN DFPT electron–phonon coupling with its ground state, Boltzmann resistivity and Eliashberg equations (16 atoms, 216 k-points, 8-point q-mesh, 4,096-point fine k- and q-mesh): 61 min on 60 vCPUs (AMD EPYC).", "Together these used 61 vCPU-hours."]}}